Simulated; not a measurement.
{"formula": "BiMgIO6", "space_group": "P312", "property": "Bader charges", "method": {"name": "r²SCAN, with Bader's analysis of the density", "program": "our DFT code", "known_error": "In our tests on over 100 crystals, our DFT code's and VASP's mean charges of an element differed by 0.01 e in the median, and by about 0.3 e at most, in perchlorates, where our DFT code's match a calculation with all the electrons."}, "notes": ["A Bader charge is not an oxidation state: in a salt it's usually smaller, and in an alloy it also counts how the atoms share the space.", "Our own script averages the atoms' charges, and gives any maximum of the density on a bond between two like atoms of a non-metal or metalloid to those atoms.", "The values leave out spin–orbit coupling.", "The remaining notes are on the crystal's structure and ground state.", "With spin–orbit coupling a gap in r²SCAN is usually too narrow, so it needn't be nearer the real one than the gap without."], "values": {"mean_charges_e": {"Bi": 2.14, "Mg": 1.76, "I": 3.64, "O": -1.26}, "mean_basin_volumes_Å3": {"Bi": 17.9, "Mg": 4.5, "I": 8.4, "O": 14.3}}, "structure": {"cell": {"a": 5.225, "c": 4.936}, "sites": [["Bi", "1a", 0, 0, 0], ["Mg", "1d", "1/3", "2/3", 0.5], ["I", "1f", "2/3", "1/3", 0.5], ["O", "6l", 0.3796, 0.0252, 0.7151]], "relaxed_in": "r²SCAN", "starting_structure": "a calculated one from the Alexandria database"}, "ground_state": {"method": "r²SCAN", "program": "our DFT code", "energy_above_hull_meV_per_atom": 0, "magnetic_order": "none"}, "notes_on_the_results": {"notes": ["The remaining notes are on the crystal's structure and ground state.", "Without spin–orbit coupling, a wide gap in r²SCAN of an oxide of Bi is typically within about 10% of the measured edge of absorption."]}, "run_times": {"this_property": ["Our DFT code, r²SCAN single point with Bader charges (9 atoms, 392 k-points): 15 s on 4 vCPUs (AMD EPYC)."]}}